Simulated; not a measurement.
{"formula": "La2Zn3Al", "space_group": "Fmmm", "property": "Bader charges", "method": {"name": "r²SCAN, with Bader's analysis of the density", "program": "our DFT code", "known_error": "In our tests on over 100 crystals, our DFT code's and VASP's mean charges of an element differed by 0.01 e in the median, and by about 0.3 e at most, in perchlorates, where our DFT code's match a calculation with all the electrons."}, "notes": ["Sites are numbered by element in the order of the structure's list, and are given only where an element's atoms differ by 0.05 e or more.", "A Bader charge is not an oxidation state: in a salt it's usually smaller, and in an alloy it also counts how the atoms share the space.", "Our own script averages the atoms' charges, and gives any maximum of the density on a bond between two like atoms of a non-metal or metalloid to those atoms.", "Electrons between the atoms, as in an electride, count as an atom's unless the density has a maximum there."], "caution": "The crystal's structure or ground state is in some doubt; see the notes after the results.", "structure": {"cell": {"a": 7.808, "b": 9.177, "c": 15.837}, "sites": [["La", "8f", 0.25, 0.25, 0.25], ["La", "8g", 0.2349, 0, 0], ["Zn", "8i", 0, 0, 0.1682], ["Zn", "16m", 0, 0.2455, 0.4173], ["Al", "8i", 0, 0, 0.336]], "relaxed_in": "r²SCAN", "starting_structure": "a calculated one from the Alexandria database"}, "values": {"mean_charges_e": {"La": 1.37, "Zn": -0.84, "Al": -0.23}, "charges_of_unlike_sites_e": {"Zn1": -0.77, "Zn2": -0.87}, "mean_basin_volumes_Å3": {"La": 24.2, "Zn": 23.6, "Al": 22.6}}, "ground_state": {"method": "r²SCAN", "program": "our DFT code", "energy_above_hull_meV_per_atom": 36, "magnetic_order": "ferromagnetic", "kind_of_order_is_decided_in_this_method": false}, "notes_on_the_results": {"notes": ["The remaining notes are on the crystal's structure and ground state.", "Another structure of this formula, one from our own calculations in space group Cm, lies 33 meV per atom below the crystal.", "The magnetic order is undecided, since the lowest states are too close to rank with confidence. DFT often gives a metal weak moments that the real one lacks, so this one's may not be real."]}, "run_times": {"this_property": ["Our DFT code, r²SCAN single point with Bader charges (12 atoms, 320 k-points, spin-polarised): 55 s on 16 vCPUs (AMD EPYC)."]}}